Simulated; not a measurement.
{"formula": "Pb2RuF8", "space_group": "C2/m", "property": "effective masses", "method": {"name": "r²SCAN without spin–orbit coupling or phonons, as the bare bands' conductivity masses, averaged over each edge's carriers at 300 K", "program": "The DFT code and BoltzTraP2 26.3.1"}, "notes": ["A carrier's mass is the harmonic mean over directions.", "The distance to the next band is the least at one k-point, among the states within 0.1 eV of the edge.", "The masses are averaged over magnetic domains.", "Spin–orbit coupling on its heavy atoms can change the masses markedly.", "The moments are held in their order, which a real crystal may have lost at 300 K. Another order, even of nearly the same energy, can halve or double a heavy mass.", "Values are capped at 50 mₑ. A heavier mass is only rough, and the interpolation's noise can make it far too light.", "The remaining notes are on the crystal's structure and ground state.", "The magnetic orders were compared without spin–orbit coupling, which is strong on Ru, and can change which is lowest.", "r²SCAN can choose the wrong magnetic order, or give one to a crystal that really has none."], "caution": "Some of these results are doubtful; see the notes after them.", "structure": {"cell": {"a": 10.457, "b": 7.613, "c": 4.758, "beta": 109.58}, "sites": [["Pb", "4i", 0.3435, 0, 0.6475], ["Ru", "2a", 0, 0, 0], ["F", "4i", 0.1136, 0, 0.7701], ["F", "4i", 0.418, 0, 0.1903], ["F", "8j", 0.1193, 0.1794, 0.2524]], "relaxed_in": "r²SCAN", "starting_structure": "a calculated one from the Alexandria database"}, "values": {"electron_mass_mₑ": "over 50", "electron_masses_by_direction_mₑ": {"along a": 42, "along b": "over 50", "normal to the ab plane": "over 50"}, "electron_density_of_states_mass_mₑ": 25, "effective_density_of_conduction_states_at_300_K_per_cm3": 3.2e+21, "distance_to_the_next_conduction_band_of_its_spin_eV": 0.0, "hole_mass_mₑ": 6.3, "hole_masses_by_direction_mₑ": {"at 25° from [101]": 3.3, "along b": 6.7, "at 18° from [10−1]": 50}, "hole_density_of_states_mass_mₑ": 6.4, "effective_density_of_valence_states_at_300_K_per_cm3": 4.1e+20, "distance_to_the_next_valence_band_of_its_spin_eV": 0.65}, "ground_state": {"method": "r²SCAN", "program": "dft", "energy_above_hull_meV_per_atom": 0, "magnetic_order": "antiferromagnetic", "kind_of_order_is_decided_in_this_method": false}, "notes_on_the_results": {"notes": ["Electrons: 42.2 mₑ along a, 86 along b and 300 normal to the ab plane, with a harmonic mean of 78. Their density-of-states mass, with all bands and valleys, is 25.4 mₑ. At the edge's own wavevector, the next band of its spin lies 0.05 eV higher. Among the states within 0.1 eV of the edge, that vertical distance falls to zero.", "The gap of these bands, 0.86 eV, is well under HSE06's, 2.56, so their edges may be other states than the real ones, or have other shapes.", "The magnetic cell is twice as large as the crystal's primitive cell. That folds the bands, so the next band can be the same one, brought from another wavevector.", "The remaining notes are on the crystal's structure and ground state.", "The magnetic order is undecided, since the lowest states are too close to rank with confidence.", "The gap depends on the order: in r²SCAN and on the same k-points, another state, with a net moment of 2.0 μB per formula unit, has a gap that is 0.16 eV narrower.", "Without a U, the gap in r²SCAN of a compound with moments on an open d shell can be several times too narrow."], "on_the_method": {"known_error": "We have no test on magnets or on bands as narrow as its electrons' and holes', whose masses depend strongly on the functional, and whose real carriers often hop as small polarons."}}, "run_times": {"this_property": ["r²SCAN single point with band energies, 4 runs (22 atoms, 112 k-points, spin-polarised): from 56 s (bands at 91 k-points) to 2.6 min (bands at 320 k-points) on 16 vCPUs, summing to 6.0 min.", "BoltzTraP2, band interpolation and Boltzmann transport (22 atoms, 6 bands, 357 irreducible k-points): 4 s on 4 vCPUs (Intel Xeon).", "Together these used 97 vCPU-minutes."]}}